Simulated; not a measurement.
{"series": "A molecule breaks one of a surface atom's bonds (the etchant: H₂O; the proton's relay: a group of the surface; the surface: β-Si₃N₄(10-10) with 4.5 NH₂ and 4.5 NH per nm²; the site: 1; the atom's end groups at first: (OH); the kind of bond: one to the solid; the earlier steps' gas: H₂O)", "what_changes": "the number of earlier steps on that atom", "about": "These values are gathered from the members' own records, and the series may have further members that aren't given here. A pair of members is compared in the methods that have both. The methods disagree on it if two put it in opposite orders, each by more than any stated margin, and it's otherwise too close to tell if one is within that margin. Signs are counted likewise. A percentage is null where the mean size is within the margin. Agreement between methods doesn't show that they're right.", "quantities": [{"quantity": "the barrier from the lowest earlier minimum on the surface to the saddle, in eV", "methods_and_checks": ["Plane-wave PAW DFT on slabs in VASP 6.6.1, with no zero-point terms. A learned potential proposed the structures, r²SCAN+rVV10 converged them, and any other method is a single point on those. Where 17 saddles from the same search were set against experiments, mostly for small molecules on silicon and metals, r²SCAN+rVV10's energy from the gas was off by 0.38 eV on average (70% of their mean size), and too low in 16. Against seven measured activation energies of eliminations from silanes, halodisilanes and germanes in the gas, r²SCAN+rVV10 with zero-point terms was off by 0.18 eV on average (8%), and missed our mark on the changes between like reactions (0.28 eV off, or about 100% of their mean size). On those molecules ωB97M-V (7%) and CCSD(T) (5%) met our marks. The highest step of one atom's removal didn't predict the measured activation energies of eight whole etches of Si and SiO₂, and missed our mark. Three of those, all by halogens or their atoms, had a stage for which no path to a stable product was found, and the other five were off by 0.8 eV on average (about 80%). These checks, and any counts of repeated searches, are from calculations in our DFT code, another code. The quickest 26 of 28 steps that were searched afresh in both codes had the same sort of outcome, though in one a search found only a part of the path. Their r²SCAN+rVV10 barriers and other energies differed by a mean 0.018 eV (under 2%), and by at most 0.05 eV but for two reaction energies (0.13 and 0.28 eV), whose searches probably found different products. The other 2 weren't compared. RPBE has no dispersion term, so can put a state that dispersion binds, as it does a large adsorbed molecule, far too high. The methods' agreement is therefore also counted without it. A value “on a cluster” is a hybrid's on the slab, corrected to the named method on a cluster that is cut from it, and so isn't independent of that hybrid's."]}, {"quantity": "the largest rise on the whole way from the reactants to the products, any desorption included, in eV", "methods_and_checks": ["Plane-wave PAW DFT on slabs in VASP 6.6.1, with no zero-point terms. A learned potential proposed the structures, r²SCAN+rVV10 converged them, and any other method is a single point on those. Where 17 saddles from the same search were set against experiments, mostly for small molecules on silicon and metals, r²SCAN+rVV10's energy from the gas was off by 0.38 eV on average (70% of their mean size), and too low in 16. Against seven measured activation energies of eliminations from silanes, halodisilanes and germanes in the gas, r²SCAN+rVV10 with zero-point terms was off by 0.18 eV on average (8%), and missed our mark on the changes between like reactions (0.28 eV off, or about 100% of their mean size). On those molecules ωB97M-V (7%) and CCSD(T) (5%) met our marks. The highest step of one atom's removal didn't predict the measured activation energies of eight whole etches of Si and SiO₂, and missed our mark. Three of those, all by halogens or their atoms, had a stage for which no path to a stable product was found, and the other five were off by 0.8 eV on average (about 80%). These checks, and any counts of repeated searches, are from calculations in our DFT code, another code. The quickest 26 of 28 steps that were searched afresh in both codes had the same sort of outcome, though in one a search found only a part of the path. Their r²SCAN+rVV10 barriers and other energies differed by a mean 0.018 eV (under 2%), and by at most 0.05 eV but for two reaction energies (0.13 and 0.28 eV), whose searches probably found different products. The other 2 weren't compared. RPBE has no dispersion term, so can put a state that dispersion binds, as it does a large adsorbed molecule, far too high. The methods' agreement is therefore also counted without it. A value “on a cluster” is a hybrid's on the slab, corrected to the named method on a cluster that is cut from it, and so isn't independent of that hybrid's."]}, {"quantity": "the saddle's energy from the gas, in eV", "methods_and_checks": ["Plane-wave PAW DFT on slabs in VASP 6.6.1, with no zero-point terms. A learned potential proposed the structures, r²SCAN+rVV10 converged them, and any other method is a single point on those. Where 17 saddles from the same search were set against experiments, mostly for small molecules on silicon and metals, r²SCAN+rVV10's energy from the gas was off by 0.38 eV on average (70% of their mean size), and too low in 16. Against seven measured activation energies of eliminations from silanes, halodisilanes and germanes in the gas, r²SCAN+rVV10 with zero-point terms was off by 0.18 eV on average (8%), and missed our mark on the changes between like reactions (0.28 eV off, or about 100% of their mean size). On those molecules ωB97M-V (7%) and CCSD(T) (5%) met our marks. The highest step of one atom's removal didn't predict the measured activation energies of eight whole etches of Si and SiO₂, and missed our mark. Three of those, all by halogens or their atoms, had a stage for which no path to a stable product was found, and the other five were off by 0.8 eV on average (about 80%). These checks, and any counts of repeated searches, are from calculations in our DFT code, another code. The quickest 26 of 28 steps that were searched afresh in both codes had the same sort of outcome, though in one a search found only a part of the path. Their r²SCAN+rVV10 barriers and other energies differed by a mean 0.018 eV (under 2%), and by at most 0.05 eV but for two reaction energies (0.13 and 0.28 eV), whose searches probably found different products. The other 2 weren't compared. RPBE has no dispersion term, so can put a state that dispersion binds, as it does a large adsorbed molecule, far too high. The methods' agreement is therefore also counted without it. A value “on a cluster” is a hybrid's on the slab, corrected to the named method on a cluster that is cut from it, and so isn't independent of that hybrid's."]}, {"quantity": "the adsorption energy, in eV", "methods_and_checks": ["Plane-wave PAW DFT on slabs in VASP 6.6.1, with no zero-point terms. A learned potential proposed the structures, r²SCAN+rVV10 converged them, and any other method is a single point on those. Where 17 saddles from the same search were set against experiments, mostly for small molecules on silicon and metals, r²SCAN+rVV10's energy from the gas was off by 0.38 eV on average (70% of their mean size), and too low in 16. Against seven measured activation energies of eliminations from silanes, halodisilanes and germanes in the gas, r²SCAN+rVV10 with zero-point terms was off by 0.18 eV on average (8%), and missed our mark on the changes between like reactions (0.28 eV off, or about 100% of their mean size). On those molecules ωB97M-V (7%) and CCSD(T) (5%) met our marks. The highest step of one atom's removal didn't predict the measured activation energies of eight whole etches of Si and SiO₂, and missed our mark. Three of those, all by halogens or their atoms, had a stage for which no path to a stable product was found, and the other five were off by 0.8 eV on average (about 80%). These checks, and any counts of repeated searches, are from calculations in our DFT code, another code. The quickest 26 of 28 steps that were searched afresh in both codes had the same sort of outcome, though in one a search found only a part of the path. Their r²SCAN+rVV10 barriers and other energies differed by a mean 0.018 eV (under 2%), and by at most 0.05 eV but for two reaction energies (0.13 and 0.28 eV), whose searches probably found different products. The other 2 weren't compared. RPBE has no dispersion term, so can put a state that dispersion binds, as it does a large adsorbed molecule, far too high. The methods' agreement is therefore also counted without it. A value “on a cluster” is a hybrid's on the slab, corrected to the named method on a cluster that is cut from it, and so isn't independent of that hybrid's."], "members": [{"member": "0, (*N)₃Si(OH), bond to *N (a back bond)", "r²SCAN+rVV10": -0.62, "CCSD(T) on a cluster": -0.58, "HSE06-D3(BJ)": -0.6, "rev-vdW-DF2": -0.59, "RPBE": -0.21, "ωB97M-V on a cluster": -0.59}, {"member": "1, (*N)₂Si(OH)₂, bond to *N (a back bond)", "r²SCAN+rVV10": -0.66, "CCSD(T) on a cluster": -0.6, "HSE06-D3(BJ)": -0.62, "rev-vdW-DF2": -0.63, "RPBE": -0.26, "ωB97M-V on a cluster": -0.61}, {"member": "2, (*N)Si(OH)₃, bond to *N (a back bond)", "note": "Its own record lists a doubt.", "r²SCAN+rVV10": -0.75, "CCSD(T) on a cluster": -0.67, "HSE06-D3(BJ)": -0.7, "rev-vdW-DF2": -0.71, "RPBE": -0.31, "ωB97M-V on a cluster": -0.69}], "agreement": {"margin": 0.03, "all methods but CCSD(T) on a cluster and RPBE and ωB97M-V on a cluster": {"on_each_member's_sign": {"agree": 3, "disagree": 0}, "on_each_pair's_order": {"agree": 2, "disagree": 0, "too_close_to_tell": 1}}, "all methods": {"on_each_member's_sign": {"agree": 3, "disagree": 0}, "on_each_pair's_order": {"agree": 2, "disagree": 0, "too_close_to_tell": 1}}, "HSE06-D3(BJ) against r²SCAN+rVV10": {"on_each_member's_sign": {"agree": 3, "disagree": 0}, "on_each_pair's_order": {"agree": 2, "disagree": 0, "too_close_to_tell": 1}, "mean_difference": 0.0367, "mean_absolute_difference_as_percent_of_the_mean_size": 5.4, "mean_absolute_difference_in_changes_between_members_as_percent_of_their_mean_size": 23.1}, "rev-vdW-DF2 against r²SCAN+rVV10": {"on_each_member's_sign": {"agree": 3, "disagree": 0}, "on_each_pair's_order": {"agree": 3, "disagree": 0}, "mean_difference": 0.0333, "mean_absolute_difference_as_percent_of_the_mean_size": 4.9, "mean_absolute_difference_in_changes_between_members_as_percent_of_their_mean_size": 7.7}, "CCSD(T) on a cluster against r²SCAN+rVV10": {"on_each_member's_sign": {"agree": 3, "disagree": 0}, "on_each_pair's_order": {"agree": 2, "disagree": 0, "too_close_to_tell": 1}, "mean_difference": 0.06, "mean_absolute_difference_as_percent_of_the_mean_size": 8.9, "mean_absolute_difference_in_changes_between_members_as_percent_of_their_mean_size": 30.8}, "RPBE against r²SCAN+rVV10": {"on_each_member's_sign": {"agree": 3, "disagree": 0}, "on_each_pair's_order": {"agree": 3, "disagree": 0}, "mean_difference": 0.417, "mean_absolute_difference_as_percent_of_the_mean_size": 61.6, "mean_absolute_difference_in_changes_between_members_as_percent_of_their_mean_size": 30.8}, "ωB97M-V on a cluster against r²SCAN+rVV10": {"on_each_member's_sign": {"agree": 3, "disagree": 0}, "on_each_pair's_order": {"agree": 2, "disagree": 0, "too_close_to_tell": 1}, "mean_difference": 0.0467, "mean_absolute_difference_as_percent_of_the_mean_size": 6.9, "mean_absolute_difference_in_changes_between_members_as_percent_of_their_mean_size": 23.1}}}, {"quantity": "the reaction energy, in eV", "methods_and_checks": ["Plane-wave PAW DFT on slabs in VASP 6.6.1, with no zero-point terms. A learned potential proposed the structures, r²SCAN+rVV10 converged them, and any other method is a single point on those. Where 17 saddles from the same search were set against experiments, mostly for small molecules on silicon and metals, r²SCAN+rVV10's energy from the gas was off by 0.38 eV on average (70% of their mean size), and too low in 16. Against seven measured activation energies of eliminations from silanes, halodisilanes and germanes in the gas, r²SCAN+rVV10 with zero-point terms was off by 0.18 eV on average (8%), and missed our mark on the changes between like reactions (0.28 eV off, or about 100% of their mean size). On those molecules ωB97M-V (7%) and CCSD(T) (5%) met our marks. The highest step of one atom's removal didn't predict the measured activation energies of eight whole etches of Si and SiO₂, and missed our mark. Three of those, all by halogens or their atoms, had a stage for which no path to a stable product was found, and the other five were off by 0.8 eV on average (about 80%). These checks, and any counts of repeated searches, are from calculations in our DFT code, another code. The quickest 26 of 28 steps that were searched afresh in both codes had the same sort of outcome, though in one a search found only a part of the path. Their r²SCAN+rVV10 barriers and other energies differed by a mean 0.018 eV (under 2%), and by at most 0.05 eV but for two reaction energies (0.13 and 0.28 eV), whose searches probably found different products. The other 2 weren't compared. RPBE has no dispersion term, so can put a state that dispersion binds, as it does a large adsorbed molecule, far too high. The methods' agreement is therefore also counted without it. A value “on a cluster” is a hybrid's on the slab, corrected to the named method on a cluster that is cut from it, and so isn't independent of that hybrid's."], "members": [{"member": "0, (*N)₃Si(OH), bond to *N (a back bond)", "note": "It's to the lowest product found. The path's own is -0.30 eV in r²SCAN+rVV10.", "r²SCAN+rVV10": -0.42, "HSE06-D3(BJ)": -0.27, "rev-vdW-DF2": -0.38, "RPBE": 0.08}, {"member": "1, (*N)₂Si(OH)₂, bond to *N (a back bond)", "note": "It's to the lowest product found, which is at another bond or site than the path. The path's own is -0.35 eV in r²SCAN+rVV10.", "r²SCAN+rVV10": -0.57, "HSE06-D3(BJ)": -0.45, "rev-vdW-DF2": -0.39, "RPBE": -0.02}, {"member": "2, (*N)Si(OH)₃, bond to *N (a back bond)", "note": "Its own record lists a doubt. It's to the lowest product found. The path's own is -0.05 eV in r²SCAN+rVV10.", "r²SCAN+rVV10": -0.23, "HSE06-D3(BJ)": -0.09, "rev-vdW-DF2": -0.19, "RPBE": -1.06}], "agreement": {"margin": 0.03, "all methods but RPBE": {"on_each_member's_sign": {"agree": 3, "disagree": 0}, "on_each_pair's_order": {"agree": 2, "disagree": 0, "too_close_to_tell": 1}}, "all methods": {"on_each_member's_sign": {"agree": 1, "disagree": 1, "too_close_to_tell": 1}, "on_each_pair's_order": {"agree": 0, "disagree": 2, "too_close_to_tell": 1}}, "HSE06-D3(BJ) against r²SCAN+rVV10": {"on_each_member's_sign": {"agree": 3, "disagree": 0}, "on_each_pair's_order": {"agree": 3, "disagree": 0}, "mean_difference": 0.137, "mean_absolute_difference_as_percent_of_the_mean_size": 33.6, "mean_absolute_difference_in_changes_between_members_as_percent_of_their_mean_size": 8.8}, "rev-vdW-DF2 against r²SCAN+rVV10": {"on_each_member's_sign": {"agree": 3, "disagree": 0}, "on_each_pair's_order": {"agree": 2, "disagree": 0, "too_close_to_tell": 1}, "mean_difference": 0.0867, "mean_absolute_difference_as_percent_of_the_mean_size": 21.3, "mean_absolute_difference_in_changes_between_members_as_percent_of_their_mean_size": 41.2}, "RPBE against r²SCAN+rVV10": {"on_each_member's_sign": {"agree": 1, "disagree": 1, "too_close_to_tell": 1}, "on_each_pair's_order": {"agree": 1, "disagree": 2}, "mean_difference": 0.0733, "mean_absolute_difference_as_percent_of_the_mean_size": 154.1, "mean_absolute_difference_in_changes_between_members_as_percent_of_their_mean_size": 405.9}}}]}